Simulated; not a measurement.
{"formula": "YCoRuGa2", "space_group": "I-4m2", "property": "magnetic ground state among collinear orders", "method": {"name": "r²SCAN", "program": "dft", "known_error": "On metals of V to Ni other than oxides and halides in our tests, it told rightly whether a magnet has a net moment or is an antiferromagnet in 82 of 96, made strong magnets' net moments 14% too large on average, and gave moments to 13 of 22 that have no magnetic order. Its competing phases and elements may have used any of our builds. Put on one zero, their energies agreed within 0.13 meV per atom in nine of ten, but about one magnetic run in fifty ended in another state."}, "notes": ["The moments are spins alone, and a site's is that within a sphere whose radius is about 0.4 of its atom's shortest bond.", "Moments that are too large can reverse the polarisation's sign, as they do in iron.", "r²SCAN puts the magnetic metals Cr, Fe and Co too low in energy beside many of their compounds, so one that has been made can seem unstable, most of all where that element is among its competing phases.", "In our tests r²SCAN made most magnetic metals' net moments too large, a few by over half. A weak moment can be several times too large, and even a large one may not be real."], "caution": "Some of these results are doubtful; see the notes after them.", "structure": {"cell": {"a": 4.218, "c": 9.573}, "sites": [["Y", "2a", 0, 0, 0], ["Co", "2c", 0, 0.5, 0.25], ["Ru", "2d", 0, 0.5, 0.75], ["Ga", "4e", 0, 0, 0.3669]], "relaxed_in": "r²SCAN", "starting_structure": "a calculated one from the Alexandria database"}, "values": {"magnetic_order": "ferrimagnetic", "kind_of_order_is_decided_in_this_method": true, "net_moment_μB_per_formula_unit": 0.07, "magnetisation_T": 0.009, "site_moments_μB": {"Y": -0.08, "Co": 0.69, "Ru": -0.27}, "spin_polarisation_at_fermi_level_percent": -34, "list_of_orders": [{"order": "the ground state's order (spins opposed in all of the Co–Ru pairs at 2.98 Å and none of the Co–Co pairs at 4.22 Å)", "energy_meV_per_magnetic_atom": 0}, {"order": "spins opposed in half of the Co–Co pairs at 4.22 Å (no moment on Ru)", "energy_meV_per_magnetic_atom": 4.3}, {"order": "spins opposed in all of the Co–Co pairs at 4.22 Å (0.4 μB on Co and no moment on Ru)", "energy_meV_per_magnetic_atom": 6.9}]}, "ground_state": {"method": "r²SCAN", "program": "dft", "energy_above_hull_meV_per_atom": 119}, "notes_on_the_results": {"notes": ["By their coarse meshes of k-points, the list's energies can be several meV off.", "The polarisation is averaged over about 0.1 eV, and is negative since it favours the minority spin.", "The sites' moments are largely cancelled by an opposed spin that is spread over the other atoms and between them. DFT often gives a metal weak moments that the real one lacks, so this one's may not be real.", "This is the lowest state found from ten collinear starts. The list's distances and energies, per Co, are from rougher runs with fewer k-points, on the structure relaxed from parallel spins. Some spins of a parallel start turned over by themselves, so there is no relaxed parallel state to compare with. The list leaves out the state without moments, which lies at +7.6."]}}